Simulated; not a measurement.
{"property": "binding of a point defect to a dislocation", "host": "BAs", "host_structure": "zinc-blende", "dislocation": "90° Shockley partial", "burgers_vector": "1/6⟨112⟩, 1.95 Å long", "line": "⟨110⟩", "glide_plane": "{111}", "core": "As core", "form": "glide set, with the double-period reconstruction", "defect": "B vacancy", "series": ["Substitutes for B, and its vacancy, at the 90° Shockley partial (As core; double period) in BAs, by defect", "B vacancy at the dislocations of BAs, by dislocation"], "definition": "The defect's energy in the perfect crystal less that at its best place found at the core, each over the same cell without it, so that a positive value means attraction. The defect is defined by the atoms added and removed, and may take any shape. The main value has the Fermi level 15% of the way up each method's own gap, which is about as near to the middle as the clean cores stay neutral in both r²SCAN and HSE06, and on each side the charge that HSE06 makes stable there, among those found. The cores' own bands keep their filling.", "cell": "A periodic cell of 576 atoms, 13.5 Å long along the line, has two straight dislocations of opposite sign, joined by a ribbon of intrinsic stacking fault. Each lies 17 Å from the nearest other, and the cell was strained to cancel its mean stress, except along the line. The two cores are chemically unlike, and can carry opposite charges, which shifts each one's electrostatic potential. One dislocation takes the defect.", "method": "Plane-wave PAW DFT in our DFT code, at 0 K, with no vibrations or spin–orbit coupling. Every run has a cutoff of 330 eV (the middle of its fade, and below the program's default for many elements), with our DFT code's larger frozen core for As, and Gaussian smearing of 0.01 eV. r²SCAN relaxed the structures, at its own lattice. The values in HSE06 and a dielectric-dependent r²SCAN hybrid (10.7% exact exchange, which is 1/ε∞ in r²SCAN) are single points on those. Each supercell's energy follows our DFT code's search for lower electronic states, magnetic ones included. The reference is a perfect supercell of 576 atoms with the same length along the line. Forces are under 0.02 eV/Å, at the k-point (¼, ¼, ¼). Charged cells have Kumagai and Oba's correction, with r²SCAN's static permittivity (a mean of 9.4), and the two cells are aligned by the potential at the atoms farthest from the cores. A charge counts only where our own test finds its carriers bound to the defect, and not spread through the cell or along a core. A carrier that only a hybrid's own relaxation would trap is missed.", "search": "At the core the learned potential PET-MAD made 65 relaxations, from unlike sites and from random leaps. At each charge of the main search another learned potential relaxed 45 starts. In 100 more in all, a neighbour had filled the vacancy. DFT relaxed 21 structures: the lowest of those and some sites picked for their strain or bonding, and at other charges its own lowest and some with a bond opened. The perfect crystal was searched likewise, with 6 in DFT.", "known_errors": "This kind of calculation missed its small check against measurements. In Si, r²SCAN binds neutral O 44% and neutral B 90% more strongly than measured, and neutral Au 53% more weakly, though measurements average over sites. A weaker check of sites, mostly against images of nitride alloys, passed with 9 of 10: in eight cases in GaN, AlN and diamond (four from one experiment) r²SCAN puts the solute on the observed side of the core, as its size alone would, and in GaN it picks the dislocation that gathers more Al, but not the one that gathers more Mg. Binding energies in other hosts, and the charge levels, are unchecked. In 15 repeats, a cell with 1.8 times the atoms changed r²SCAN's binding by 0.025 eV (3%) on average, and by up to 0.08 eV (20%) for a charged dopant in GaAs. In 5, a longer line changed it by 0.016 eV (1%) on average. In 29 random cases, two searches from different seeds, one twice as wide and neither with exchanges of atoms, gave main values within 0.05 eV in 25. For a vacancy and an interstitial in SiC they differed by 0.6 and 0.7 eV (19 and 66%). In 6 cases the energy at some charge differed by over 0.1 eV, so the other charges and the levels are less sure. On 67 bindings in 14 semiconductors, r²SCAN in VASP differed by 0.024 eV (2%) on average, and at most by 0.18 eV (43%), for Cu in InP. That leaves out five in which VASP ended in another spin state, and those in which it gave no value. In 58 tests of r²SCAN, PBEsol and RPBE on small cells, these settings gave forces within 0.5% of those at 600 eV with the default cores.", "doubts": ["A charged defect's binding here includes the electrostatic potential of a charged line, which depends on the distance to the other core, and in a real crystal on its screening.", "Some of these results are doubtful; see the notes after them."], "charge": {"at_the_core": -1, "in_the_perfect_crystal": 0}, "binding_energy_eV": {"r²SCAN": 2.41, "HSE06": 2.24, "dielectric-dependent r²SCAN hybrid": 2.24}, "by_charge": {"+2": {"r²SCAN at the core": "not calculated", "r²SCAN in the perfect crystal": "4 As at 2.07 Å from the defect's middle, 1.0 μB, and metastable, as freeing carriers to a band gains 0.20 eV"}, "+1": {"r²SCAN at the core": "leaves holes in a band", "r²SCAN in the perfect crystal": "4 As at 2.04–2.05 Å from the defect's middle, 0.0 μB"}, "0": {"r²SCAN at the core": "leaves holes in a band", "r²SCAN in the perfect crystal": "4 As at 2.06 Å from the defect's middle, 3.0 μB"}, "−1": {"r²SCAN at the core": "4 As at 1.28–2.37 Å from the defect's middle, 0.0 μB", "r²SCAN in the perfect crystal": "4 As at 2.02–2.03 Å from the defect's middle, 0.0 μB", "binding_eV": {"r²SCAN": 2.65, "HSE06": 2.71}}, "−2": {"r²SCAN at the core": "4 As at 1.35–2.34 Å from the defect's middle, 1.0 μB", "r²SCAN in the perfect crystal": "4 As at 2.00 Å from the defect's middle, 1.0 μB", "binding_eV": {"r²SCAN": 3.09, "HSE06": 3.2}}, "−3": {"r²SCAN at the core": "4 As at 1.89–2.21 Å from the defect's middle, 0.0 μB", "r²SCAN in the perfect crystal": "4 As at 1.97–1.98 Å from the defect's middle, 0.0 μB", "binding_eV": {"r²SCAN": 3.53, "HSE06": 3.47}}}, "charge_levels": {"about": "Transitions between the charges that count, in eV above the perfect crystal's valence edge, so with no shallow, hydrogen-like ones. HSE06 has only the charges that r²SCAN makes stable, or nearly so, in or near its gap, at the core or in the crystal. The core's are given only within the window in which the clean core stays neutral, as judged by the clean array's bands and by opening a bond to trap two carriers. Here it's narrowed by a deeper trap, which separate runs found by relaxing a guest's charged form without the guest.", "r²SCAN": {"crystal's_gap": 1.4, "in_the_perfect_crystal": {"0/−1": 0.45, "−1/−2": 0.89, "−2/−3": 1.32}, "window": [0.11, 0.23], "at_the_core": "none found", "binding_eV_with_the_Fermi_level_at_the_window's_ends": [2.31, 2.43]}, "HSE06": {"crystal's_gap": 1.84, "in_the_perfect_crystal": {"0/−1": 0.74, "−1/−2": 1.16, "−2/−3": 1.57}, "window": [0.13, 0.6], "at_the_core": "none found", "binding_eV_with_the_Fermi_level_at_the_window's_ends": [2.1, 2.57]}}, "by_place": {"about": "r²SCAN's binding at each unlike place that it relaxed, with the charge −3 there and in the perfect crystal.", "columns": ["x from the core's middle (Å)", "y", "the clean site's volume (% over the crystal's)", "nearest atoms", "binding (eV)"], "rows": [[0.9, 0.0, 1.9, "4 As at 1.89–2.21 Å from the defect's middle", 3.53], [0.7, -0.2, 1.9, "4 As at 1.52–2.26 Å from the defect's middle", 3.5], [-0.4, 0.0, 1.2, "4 As at 1.92–2.13 Å from the defect's middle", 3.48], [3.6, 0.0, 4.8, "4 As at 1.90–2.13 Å from the defect's middle", 2.82], [9.1, 8.4, 0.3, "4 As at 2.01–2.02 Å from the defect's middle", "between the dislocations"]]}, "structures_in_r²SCAN": {"about": "Of the main states. Atoms are given in Å from the middle of the defect, with z along the line, and at the core y normal to {111}. The crystal's nearest neighbours are 2.07 Å apart.", "clean_core": {"period_ang": 6.77, "in_6.77_ang_of_line": {"rings_of_3_4_5_or_7_atoms": {"5": 4, "7": 8}, "atoms_without_their_four_usual_neighbours": {"As bonded to 1 As and 3 B": 4}}, "shortest_and_longest_bonds_ang": {"B–As": [2.02, 2.24], "As–As": [2.54, 2.55]}, "least_and_greatest_bond_angle_deg": [94, 134]}, "at_the_core": {"ang_from_the_core's_middle": 0.7, "side": "level with its middle", "clean_site's_Voronoi_volume_percent_over_the_crystal's": 1.9, "clean_site's_neighbours": {"As": 4}, "electron's_potential_energy_at_the_clean_site_over_the_far_atoms'_eV": -0.83, "nearest_atoms": "4 As at 1.28–2.37 Å from the defect's middle", "ang_off_its_site": 0.45, "host_atoms_that_moved_over_0.3_bonds": 4, "moment_added_to_the_cell_muB": 0.0, "charge_correction_eV": 0.11, "atoms": ["As -0.51 -0.40 1.11", "As 2.18 -0.50 -0.07", "As 0.04 -0.43 -2.24", "As -0.43 2.33 -0.17", "B -0.37 -2.49 1.44", "As -2.92 -0.48 -0.01", "B -0.32 -2.47 -1.94", "B -1.03 0.32 3.01", "As 0.56 -3.22 -0.22", "B 2.98 0.30 1.62", "B 1.61 3.03 -0.14", "B 2.47 -2.52 -0.13", "B 3.11 0.29 -1.74"]}, "in_the_perfect_crystal": {"nearest_atoms": "4 As at 2.06 Å from the defect's middle", "ang_off_its_site": 0.0, "host_atoms_that_moved_over_0.3_bonds": 0, "moment_added_to_the_cell_muB": 3.0, "relaxation_volume_from_the_cell's_pressure_ang3": -0.8, "atoms": ["As 0.97 -0.69 1.68", "As 0.00 2.06 0.00", "As 0.97 -0.69 -1.68", "As -1.95 -0.69 0.00", "B 0.00 0.00 3.37", "B 0.00 0.00 -3.37", "B -2.92 0.00 1.69", "B 1.95 2.76 0.00", "B 2.92 0.00 -1.69", "B -1.95 -2.76 0.00", "B -0.97 2.76 -1.69", "B 0.98 -2.76 1.69", "B -0.97 2.76 1.69", "B 2.92 0.00 1.69", "B -2.93 0.00 -1.69", "B 0.98 -2.76 -1.69"]}}, "notes_on_the_results": {"doubts": ["Atoms over two bonds from the defect moved by up to 1.1 Å, so the core has shifted or been rebuilt, and the value holds for one defect in each 14 Å of line."]}, "run_times": ["r²SCAN relaxation of the host alone in the dipole's cell, with a search for lower electronic states, in our DFT code (576 atoms): 20 s on one H100.", "a search of a defect's sites and shapes, with the learned potential PET-MAD, 2 runs (576 atoms): 355 to 361 s each on 16 vCPUs (AMD EPYC 9755).", "r²SCAN relaxation of the defect in the dipole's cell, with a search for lower electronic states, in our DFT code, 21 runs (575 atoms): 20 to 61 s each on one H100.", "relaxations with a learned potential, and not DFT, 23 runs (575 atoms): 4 to 14 s each on one shared H100.", "HSE06 single point of the defect in the dipole's cell, with a search for lower electronic states, in our DFT code, 3 runs (575 atoms): 34 to 41 s each on one H100.", "HSE06 single point of the host alone in the dipole's cell, with a search for lower electronic states, in our DFT code (576 atoms): 34 s on one H100.", "r²SCAN relaxation of carriers that the clean core traps, in the dipole's cell, with a search for lower electronic states, in our DFT code, 2 runs (576 atoms): 22 s each on one H100.", "HSE06 single point of carriers that the clean core traps, in the dipole's cell, with a search for lower electronic states, in our DFT code (576 atoms): 34 s on one H100.", "dielectric-dependent r²SCAN hybrid single point of the defect in the dipole's cell, with a search for lower electronic states, in our DFT code (575 atoms): 43 s on one H100.", "dielectric-dependent r²SCAN hybrid single point of the host alone in the dipole's cell, with a search for lower electronic states, in our DFT code (576 atoms): 42 s on one H100.", "r²SCAN relaxation of the host alone in the perfect supercell, with a search for lower electronic states, in our DFT code (576 atoms): 20 s on one H100.", "r²SCAN relaxation of the defect in the perfect supercell, with a search for lower electronic states, in our DFT code, 6 runs (575 atoms): 27 to 122 s each on one H100.", "HSE06 single point of the defect in the perfect supercell, with a search for lower electronic states, in our DFT code, 6 runs (575 atoms): 41 to 195 s each on one H100.", "HSE06 single point of the host alone in the perfect supercell, with a search for lower electronic states, in our DFT code (576 atoms): 38 s on one H100.", "dielectric-dependent r²SCAN hybrid single point of the defect in the perfect supercell, with a search for lower electronic states, in our DFT code (575 atoms): 63 s on one H100.", "dielectric-dependent r²SCAN hybrid single point of the host alone in the perfect supercell, with a search for lower electronic states, in our DFT code (576 atoms): 47 s on one H100."]}